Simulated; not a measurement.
{"formula": "Sr3P14", "space_group": "P2_1/c", "property": "surface energy and band edges", "of": {"face": "(0 1 0)", "termination": "half a plane of SrP2, with P at 0.64 Å beneath it as cut"}, "method": {"name": "r²SCAN on a slab, with HSE06 for the band edges that are marked so", "program": "dft", "known_error": "In our tests on ten faces, ionisation energies were on average 0.4 eV off in HSE06 and 0.8 in r²SCAN, and up to 1.1 and 1.7 too low (MgO), and seven faces' affinities 0.3 and 0.4 eV off on average, and up to 0.9 and 1.2; the surface energy is untested."}, "notes": ["The band edges are the crystal's own, and leave out the face's states in the gap.", "The cut leaves half of one plane on each side, and a face that ends in a whole plane can have very different values.", "The slab is bare and stoichiometric. A learned potential (PET-OMat) chose its cut and starting positions, from which r²SCAN relaxed it, with its middle held. A reconstruction may have been missed.", "The remaining notes are on the crystal's structure and ground state.", "The gap in r²SCAN is typically 20 to 30% too narrow, by our tests."], "values": {"surface_energy_J_per_m2": 0.42, "ionisation_energy_eV": 4.45, "electron_affinity_eV": 2.36, "ionisation_energy_hse06_eV": 4.71, "electron_affinity_hse06_eV": 2.17, "gap_at_face_eV": 1.9, "filled_surface_states_above_valence_top_eV": 0.19, "tensile_surface_stress_averaged_over_directions_N_per_m": -0.1, "outer_atoms_move_out_from_slab_middle_A": {"P": -0.06, "Sr": -0.43}}, "structure": {"cell": {"a": 6.386, "b": 12.804, "c": 11.782, "beta": 122.72}, "sites": [["Sr", "2a", 0, 0, 0], ["Sr", "4e", 0.1954, 0.1578, 0.3872], ["P", "4e", 0.0273, 0.1472, 0.6461], ["P", "4e", 0.2454, 0.2273, 0.1376], ["P", "4e", 0.2526, 0.0021, 0.684], ["P", "4e", 0.2792, 0.0822, 0.859], ["P", "4e", 0.3796, 0.7079, 0.7287], ["P", "4e", 0.3888, 0.6758, 0.5485], ["P", "4e", 0.4266, 0.5516, 0.8186]], "relaxed_in": "r²SCAN", "starting_structure": "a calculated one from the Materials Project", "slab": {"atoms": 136, "thickness_A": 25.6, "surface_cell": {"a": 9.91, "b": 12.77, "gamma": 90.1}}}, "ground_state": {"method": "r²SCAN", "program": "dft", "energy_above_hull_meV_per_atom": 3, "magnetic_order": "none"}, "notes_on_the_results": {"notes": ["The cut breaks 12.6 Sr–P (3.17 to 3.36 Å) bonds per nm², besides 1.6 Sr–P (3.63 Å) contacts, for the two new faces together."]}, "run_times": {"this_property": ["The learned potential PET-OMat, first guess at the structure, which DFT may not use (34 atoms): 11 s on 4 vCPUs (AMD EPYC).", "The learned potential PET-OMat, screening and relaxations of candidate slabs, 3 runs (at most 128 atoms): from 84 s (1 face) to 5.0 min (12 faces) on 16 vCPUs, summing to 8.1 min.", "r²SCAN relaxation in a fixed cell (68 atoms, 3 k-points, cell with vacuum, 6 steps): 4 s on one H100 GPU.", "r²SCAN single point, 2 runs: 27 s (34 atoms, 32 k-points) and 82 s (68 atoms, 8 k-points, cell with vacuum) on 4 vCPUs.", "r²SCAN relaxation in a fixed cell, 5 runs (cell with vacuum): from 61 s (102 atoms, 3 k-points, 7 steps) to 2.7 min (102 atoms, 6 k-points, 10 steps) on 16 vCPUs (Intel Xeon), summing to 7.9 min.", "r²SCAN single point, 11 runs: from 15 s (34 atoms, 24 k-points) to 8.0 min (102 atoms, 45 k-points, cell with vacuum) on 16 vCPUs (Intel Xeon), summing to 20 min.", "r²SCAN single point with band energies, 3 runs (cell with vacuum): from 2.5 min (102 atoms, 8 k-points, bands at 17 k-points) to 4.8 min (136 atoms, 6 k-points, bands at 14 k-points) on 16 vCPUs (Intel Xeon), summing to 12 min.", "r²SCAN single point with band energies, 2 runs (34 atoms, 12 k-points, bands at 1 k-point): 28 to 30 s each on 4 vCPUs (Intel Xeon).", "HSE06 single point with band energies (34 atoms, 12 k-points, bands at 6 k-points): 30 s on 32 vCPUs (AMD EPYC).", "HSE06 single point (68 atoms, 2 k-points, cell with vacuum): 78 s on 16 vCPUs (Intel Xeon).", "Together these used 14 vCPU-hours and 4 s of an H100.", "These runs were for 4 cuts of its faces together."]}}